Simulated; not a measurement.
{"formula": "Cu3(TeO3)2I2", "space_group": "C2/m", "property": "effective masses", "method": {"name": "r²SCAN+rVV10 without spin–orbit coupling or phonons, as the bare bands' conductivity masses, averaged over each edge's carriers at 300 K", "program": "The DFT code and BoltzTraP2 26.3.1", "known_error": "We have no test on magnets, whose masses depend strongly on the functional."}, "notes": ["The layers lie in the ab plane.", "A carrier's mass is the harmonic mean over directions.", "The distance to the next band is the least at one k-point, among the states within 0.1 eV of the edge.", "Spin–orbit coupling on its heavy atoms can change the masses markedly.", "The moments are held in their order, which a real crystal may have lost at 300 K. Another order, even of nearly the same energy, can halve or double a heavy mass.", "The remaining notes are on the crystal's structure and ground state.", "r²SCAN binds monovalent Cu in oxides too weakly against divalent Cu and the metal, by about 0.1 eV for each Cu atom in our test against measurement. So it makes Cu₂O unstable against CuO and Cu, though the real one is stable. r²SCAN binds monovalent Cu in halides too weakly against divalent Cu and the metal, by 0.3 to 0.5 eV for each Cu atom in our tests against measurement. So it makes the real CuCl, CuBr and CuI unstable, and halides with less Cu too stable.", "Without a U, the gap in r²SCAN+rVV10 of a compound with moments on an open d shell can be several times too narrow.", "r²SCAN+rVV10 can choose the wrong magnetic order, or give one to a crystal that really has none."], "caution": "Some of these results are doubtful; see the notes after them.", "values": {"electron_mass_mₑ": 1.5, "electron_masses_by_direction_mₑ": {"along b": 0.81, "at 13° from [101]": 2.2, "at 17° from [10−1]": 3.1}, "electron_mass_within_layers_mₑ": 1.2, "electron_density_of_states_mass_mₑ": 1.5, "effective_density_of_conduction_states_at_300_K_per_cm3": 4.8e+19, "distance_to_the_next_conduction_band_of_its_spin_eV": 0.08, "hole_mass_mₑ": 2.7, "hole_masses_by_direction_mₑ": {"along b": 1.4, "at 6° from a": 3.3, "at 6° from the normal to the ab plane": 12}, "hole_mass_within_layers_mₑ": 2.0, "hole_density_of_states_mass_mₑ": 4.7, "effective_density_of_valence_states_at_300_K_per_cm3": 2.6e+20, "distance_to_the_next_valence_band_of_its_spin_eV": 0.01}, "structure": {"cell": {"a": 9.317, "b": 6.278, "c": 8.771, "beta": 105.41}, "sites": [["Cu", "2a", 0, 0, 0], ["Cu", "4i", 0.406, 0, 0.1218], ["Te", "4i", 0.1703, 0, 0.7578], ["I", "4i", 0.2804, 0, 0.359], ["O", "4i", 0.3648, 0, 0.881], ["O", "8j", 0.0893, 0.1962, 0.882]], "relaxed_in": "r²SCAN+rVV10", "starting_structure": "a calculated one, made by putting other elements into a structure from the Materials Project or the Crystallography Open Database and relaxing it with the learned potential PET-OMat"}, "ground_state": {"method": "r²SCAN+rVV10", "program": "dft", "energy_above_hull_meV_per_atom": 13, "magnetic_order": "antiferromagnetic"}, "notes_on_the_results": {"notes": ["The gap of these bands, 0.84 eV, is well under HSE06's, 2.57, but HSE06 can overstate the gaps of such compounds, so either may be the nearer.", "The magnetic cell is twice as large as the crystal's primitive cell. That folds the bands, so the next band can be the same one, brought from another wavevector."]}, "run_times": {"this_property": ["r²SCAN+rVV10 single point with band energies, 5 runs (26 atoms, 90 k-points, spin-polarised): from 52 s (bands at 39 k-points) to 4.0 min (bands at 265 k-points) on 16 vCPUs (Intel Xeon), summing to 13 min.", "BoltzTraP2, band interpolation and Boltzmann transport (26 atoms, 16 bands, 528 irreducible k-points): 6 s on 4 vCPUs (AMD EPYC).", "Together these used 3.5 vCPU-hours."]}}